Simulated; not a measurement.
{"formula": "CeFe2P2", "space_group": "I4/mmm", "property": "surface energy and work function", "of": {"face": "(1 0 1)", "termination": "P, with Fe at 0.38 Å beneath it as cut"}, "method": {"name": "r²SCAN on a slab", "program": "dft"}, "notes": ["The slab is bare and stoichiometric. A learned potential (PET-OMat) chose its cut and starting positions, from which r²SCAN relaxed it.", "The remaining notes are on the crystal's structure and ground state.", "r²SCAN leaves the 4f electron of trivalent Ce at the Fermi level, which can make an insulator a metal. A partly filled 4f shell has several states in r²SCAN, and a calculation can end in one that is up to 0.1 eV per atom above the lowest. r²SCAN puts the magnetic metals Cr, Fe and Co too low in energy beside many of their compounds, so one that has been made can seem unstable, most of all where that element is among its competing phases.", "In square sheets of Fe in tetrahedra, r²SCAN gives moments that are too large, and often a gap. Real crystals with such sheets are mostly metals, with smaller moments or, as in FeSe and LiFeAs, no magnetic order.", "r²SCAN can give a metal moments that are too large, or that the real one lacks, and can choose the wrong order."], "caution": "Some of these results are doubtful; see the notes after them.", "structure": {"cell": {"a": 3.828, "c": 10.26}, "sites": [["Ce", "2a", 0, 0, 0], ["Fe", "4d", 0, 0.5, 0.25], ["P", "4e", 0, 0, 0.3565]], "relaxed_in": "r²SCAN", "starting_structure": "a calculated one from the Materials Project", "slab": {"atoms": 30, "thickness_A": 10.8, "surface_cell": {"a": 3.82, "b": 10.95, "gamma": 90.0}}}, "values": {"surface_energy_J_per_m2": null, "work_function_eV": null}, "ground_state": {"method": "r²SCAN", "program": "dft", "energy_above_hull_meV_per_atom": 28, "magnetic_order": "antiferromagnetic", "kind_of_order_is_decided_in_this_method": false}, "notes_on_the_results": {"notes": ["Those differ slightly, which adds to the error of any difference between the runs, and can by itself fail a check.", "The slab, or the cell that it's set against, may not have kept the crystal's state of spins and orbitals. So its figures are unreliable, and none is given as a value.", "The cut breaks 19.1 Ce–P (3.08 Å), 9.6 Ce–Fe (3.21 Å), 9.6 Fe–Fe (2.71 Å), 9.6 Fe–P (2.20 Å) and 4.8 Ce–Ce (3.83 Å) bonds per nm², for the two new faces together.", "The remaining notes are on the crystal's structure and ground state.", "The magnetic order is undecided, since the lowest states are too close to rank with confidence."], "on_the_method": {"known_error": "None applies, since it gives no value."}}, "run_times": {"this_property": ["The learned potential PET-OMat, first guess at the structure, which DFT may not use (10 atoms): 9 s on 4 vCPUs (AMD EPYC).", "The learned potential PET-OMat, screening and relaxations of candidate slabs, 3 runs (at most 96 atoms): from 60 s (1 face) to 2.9 min (12 faces) on 16 vCPUs (AMD EPYC), summing to 5.2 min.", "r²SCAN relaxation in a fixed cell, 3 runs (spin-polarised, cell with vacuum): from 86 s (30 atoms, 40 k-points, 9 steps) to 2.0 min (40 atoms, 50 k-points, 6 steps) on 16 vCPUs (AMD EPYC), summing to 5.0 min.", "r²SCAN single point, 7 runs (spin-polarised): from 36 s (10 atoms, 1,560 k-points) to 3.0 min (40 atoms, 120 k-points, cell with vacuum) on 16 vCPUs, summing to 9.7 min.", "r²SCAN relaxation in a fixed cell (50 atoms, 30 k-points, spin-polarised, cell with vacuum, 10 steps): 41 min on 16 vCPUs (AMD EPYC).", "r²SCAN single point, with its SCF unconverged (50 atoms, 60 k-points, spin-polarised, cell with vacuum): 50 min on 16 vCPUs (AMD EPYC).", "r²SCAN single point (50 atoms, 60 k-points, spin-polarised, cell with vacuum): 3.4 h on 32 vCPUs (Intel Xeon).", "Together these used 139 vCPU-hours.", "These runs were for 4 cuts of its faces together."]}}